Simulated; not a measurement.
{"formula": "CaAsO3", "space_group": "P-1", "property": "band gap under pressure", "method": {"name": "r²SCAN, from cells of slightly less and more volume with the shape and atoms relaxed, at 0 K", "program": "dft", "known_error": "In our tests of r²SCAN on nine mostly stiff crystals without moments, the gap's dE/d ln V was on average 1.0 eV from the measured one and its dE/dP 7 meV per GPa, though a soft crystal's error per GPa can be many times that."}, "notes": ["The remaining notes are on the crystal's structure and ground state.", "The gap in r²SCAN is typically 20 to 30% too narrow, by our tests."], "caution": "Some of these results are doubtful; see the notes after them.", "structure": {"cell": {"a": 6.812, "b": 6.866, "c": 6.742, "alpha": 94.02, "beta": 109.9, "gamma": 99.83}, "sites": [["Ca", "2i", 0.2476, 0.3464, 0.3092], ["Ca", "2i", 0.2501, 0.8794, 0.5956], ["As", "2i", 0.2764, 0.3659, 0.7922], ["As", "2i", 0.2823, 0.8298, 0.1296], ["O", "2i", 0.1176, 0.8189, 0.8787], ["O", "2i", 0.1187, 0.201, 0.5649], ["O", "2i", 0.1945, 0.6601, 0.2623], ["O", "2i", 0.3489, 0.0471, 0.2938], ["O", "2i", 0.3962, 0.5377, 0.6701], ["O", "2i", 0.4698, 0.1887, 0.8778]], "relaxed_in": "r²SCAN", "starting_structure": "a guess, made by putting other elements into another crystal's structure, and relaxing or resizing it with learned potentials"}, "values": {"gap_slope_with_pressure_meV_per_GPa": 17.5, "gap_slope_with_log_volume_eV": -0.98, "least_direct_gap_slope_with_log_volume_eV": -1.13, "hydrostatic_bulk_modulus_GPa": 55.7}, "ground_state": {"method": "r²SCAN", "program": "dft", "energy_above_hull_meV_per_atom": 0, "band_gap_eV": 4.41, "magnetic_order": "none"}, "notes_on_the_results": {"notes": ["With 2% less and more volume (steps of 0.02 in ln V), and the shape and atoms relaxed, the pressure changes by +1.17 and −1.05 GPa, which is a bulk modulus of 55.7 GPa. Each 1% of volume changes a by 0.45%, b by 0.28% and c by 0.42%, and the angles too.", "The r²SCAN gap changes by +20 meV when squeezed and by −19 meV when stretched, so dE/d ln V is −0.98 eV and dE/dP is 17.5 meV per GPa.", "The least direct gap changes by +23 meV when squeezed and by −22 meV when stretched, so its dE/d ln V is −1.13 eV and its dE/dP is 20.4 meV per GPa.", "A slope of under 1 eV in the volume is within the method's error, so even its sign is unsure."]}, "run_times": {"this_property": ["r²SCAN relaxation in a fixed cell, 11 runs (20 atoms, 150 k-points): from 27 s (3 steps) to 62 s (7 steps) on 16 vCPUs (AMD EPYC), summing to 7.6 min.", "r²SCAN single point with band energies, 3 runs (20 atoms, 36 k-points, bands at 73 k-points): 15 to 17 s each on 16 vCPUs (AMD EPYC), summing to 49 s.", "Together these used 2.2 vCPU-hours."]}}